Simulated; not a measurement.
{"formula": "AcGaHfO5", "space_group": "C2/c", "property": "spin–orbit splittings at the band edges", "method": {"name": "r²SCAN with spin–orbit coupling", "program": "dft", "known_error": "In our tests on 11 semiconductors with no atom heavier than tellurium, r²SCAN's split-off energies were typically 5% under the measured ones (in Carrier and Wei, arXiv:cond-mat/0403409), while its gaps are usually too narrow, and its spin splittings have had only one test against measurement (Sakano et al., arXiv:1205.3005)."}, "notes": ["The bands, and so the gap, were made self-consistent with spin–orbit coupling, with no atom moved.", "The crystal has an inversion, which with time reversal keeps every level twofold, so no band's spins are split.", "The remaining notes are on the crystal's structure and ground state.", "The gap in r²SCAN is typically 20 to 30% too narrow, by our tests."], "values": {"r²SCAN_gap_without_the_coupling_eV": 4.54, "r²SCAN_gap_with_the_coupling_eV": 4.51, "valence_top_at": "Γ", "conduction_bottom_at": "Γ", "valence_spin_splitting_meV": 0, "valence_spin_splitting_coefficient_α_eV_Å": 0, "conduction_spin_splitting_meV": 0, "conduction_spin_splitting_coefficient_α_eV_Å": 0}, "structure": {"cell": {"a": 6.937, "b": 9.499, "c": 7.511, "beta": 111.66}, "sites": [["Ga", "4e", 0, 0.3168, 0.25], ["Ac", "4e", 0, 0.6663, 0.25], ["Hf", "4a", 0, 0, 0], ["O", "4e", 0, 0.9234, 0.25], ["O", "8f", 0.104, 0.2047, 0.1052], ["O", "8f", 0.1866, 0.4392, 0.4212]], "relaxed_in": "r²SCAN", "starting_structure": "a calculated one from the Alexandria database"}, "ground_state": {"method": "r²SCAN", "program": "dft", "energy_above_hull_meV_per_atom": 14, "magnetic_order": "none"}, "notes_on_the_results": {"notes": ["Without the coupling, neither edge is a threefold level that lies clear of the other bands, so no split-off energy is given."]}, "run_times": {"this_property": ["r²SCAN+SOC single point with band energies (16 atoms, 45 k-points, with a search for the band edges over many further k-points): 8.3 min on 16 vCPUs (Intel Xeon)."]}}